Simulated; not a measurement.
{"formula": "K2Na2HgSb2", "space_group": "R-3m", "property": "effective masses", "method": {"name": "r²SCAN+rVV10 without spin–orbit coupling or phonons, as the bare bands' conductivity masses, averaged over each edge's carriers at 300 K", "program": "The DFT code and BoltzTraP2 26.3.1", "known_error": "In our tests against HSE06 with spin–orbit coupling, r²SCAN's mean masses were 8% off for the electrons of 12 semiconductors and 13% off for the holes of nine, which were mostly too light."}, "notes": ["A carrier's mass is the harmonic mean over directions.", "The distance to the next band is the least at one k-point, among the states within 0.1 eV of the edge.", "Spin–orbit coupling on its heavy atoms can change the masses markedly.", "Spin–orbit coupling splits a degenerate valence top, and can make the holes' density-of-states mass lighter.", "The remaining notes are on the crystal's structure and ground state.", "Without spin–orbit coupling, a narrow gap in r²SCAN+rVV10 of a compound of Sb, Te, Hg or Tl can be too wide as well as too narrow.", "With spin–orbit coupling a gap in r²SCAN+rVV10 is usually too narrow, so it needn't be nearer the real one than the gap without."], "values": {"electron_mass_mₑ": 0.36, "electron_masses_by_direction_mₑ": {"in the ab plane": 0.42, "along c": 0.28}, "electron_density_of_states_mass_mₑ": 0.38, "effective_density_of_conduction_states_at_300_K_per_cm3": 5.8e+18, "conduction_bottom_at": "Γ", "distance_to_the_next_conduction_band_eV": 1.11, "hole_mass_mₑ": 2.8, "hole_masses_by_direction_mₑ": {"in the ab plane": 2.2, "along c": 6.1}, "hole_density_of_states_mass_mₑ": 4.3, "effective_density_of_valence_states_at_300_K_per_cm3": 2.3e+20, "valence_top_at": "Γ", "distance_to_the_next_valence_band_eV": 0.0}, "structure": {"cell": {"a": 5.597, "c": 30.179}, "sites": [["K", "6c", 0, 0, 0.2054], ["Na", "6c", 0, 0, 0.3936], ["Hg", "3a", 0, 0, 0], ["Sb", "6c", 0, 0, 0.0876]], "relaxed_in": "r²SCAN+rVV10", "starting_structure": "a calculated one from the Open Quantum Materials Database"}, "ground_state": {"method": "r²SCAN+rVV10", "program": "dft", "energy_above_hull_meV_per_atom": 66, "magnetic_order": "none"}, "notes_on_the_results": {"notes": ["Two bands meet at the valence top, to within 5 meV."]}, "run_times": {"this_property": ["r²SCAN+rVV10 single point with band energies, 2 runs (7 atoms, 32 k-points): 9 s (bands at 42 k-points) and 13 s (bands at 32 k-points) on 4 vCPUs (Intel Xeon).", "r²SCAN+rVV10 single point with band energies, 4 runs (7 atoms, 32 k-points): from 9 s (bands at 255 k-points) to 18 s (bands at 320 k-points) on 16 vCPUs (Intel Xeon), summing to 56 s.", "BoltzTraP2, band interpolation and Boltzmann transport (7 atoms, 3 bands, 490 irreducible k-points): 13 s on 4 vCPUs (AMD EPYC).", "Together these used 17 vCPU-minutes."]}}